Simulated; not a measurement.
{"formula": "BaBiSe2F", "space_group": "P4/nmm", "property": "electronic permittivity and Born charges", "method": {"name": "HSE06 perturbation theory, with the ions held, on the structure from r²SCAN+rVV10", "program": "dft", "known_error": "In our tests of HSE06 on 19 crystals without moments, the electronic permittivity was typically 2% from the measured one, and at worst 35% too low."}, "notes": ["The indices and the reflectance, at normal incidence, hold well below the gap and above the vibrations, and the polarisability is by Clausius and Mossotti's relation. A single permittivity is a mean over directions, and the single index and the reflectance follow from the mean electronic permittivity. The principal indices are listed lowest first, and the birefringence is their spread.", "Tensors have x along a and y in the plane of a and b, and a Born tensor is that of the atom at its site's listed position, with a row for each direction of the field. An element's sites are numbered in the structure's order.", "The remaining notes are on the crystal's structure and ground state.", "The ground state's two gaps alone don't show whether spin–orbit coupling has inverted the bands.", "Without spin–orbit coupling, the gap in r²SCAN+rVV10 of a compound of Pb, Bi or Po can be far wider than the real one, as it is in PbTe and Bi₂Te₃.", "With spin–orbit coupling a gap in r²SCAN+rVV10 is usually too narrow, unless the bands are inverted, so it needn't be nearer the real one than the gap without."], "caution": "Some of these results are doubtful; see the notes after them.", "values": {"electronic_permittivity": 12.4, "refractive_index": 3.52, "principal_refractive_indices": [2.336, 3.984, 3.984], "birefringence": 1.648, "reflectance_below_the_gap": 0.311, "electronic_polarisability_Å3_per_formula_unit": 25.3, "electronic_permittivity_tensor": [[15.9, 0, 0], [0, 15.9, 0], [0, 0, 5.46]], "born_charges_e": [{"site": "Ba", "mean": 3.16, "tensor": [[2.61, 0, 0], [0, 2.61, 0], [0, 0, 4.25]]}, {"site": "Bi", "mean": 6.12, "tensor": [[7.8, 0, 0], [0, 7.8, 0], [0, 0, 2.75]]}, {"site": "Se1", "mean": -5.52, "tensor": [[-7.72, 0, 0], [0, -7.72, 0], [0, 0, -1.14]]}, {"site": "Se2", "mean": -1.77, "tensor": [[-1.29, 0, 0], [0, -1.29, 0], [0, 0, -2.74]]}, {"site": "F", "mean": -1.98, "tensor": [[-1.4, 0, 0], [0, -1.4, 0], [0, 0, -3.12]]}]}, "structure": {"origin_choice": 2, "cell": {"a": 4.263, "c": 14.737}, "sites": [["Ba", "2c", 0.25, 0.25, 0.1048], ["Bi", "2c", 0.25, 0.25, 0.6254], ["Se", "2c", 0.25, 0.25, 0.3952], ["Se", "2c", 0.25, 0.25, 0.8023], ["F", "2a", 0.75, 0.25, 0]], "relaxed_in": "r²SCAN+rVV10", "starting_structure": "a calculated one, made by putting other elements into a structure from the Materials Project or the Crystallography Open Database and relaxing it with the learned potential PET-OMat"}, "ground_state": {"method": "r²SCAN+rVV10", "program": "dft", "energy_above_hull_meV_per_atom": 26, "magnetic_order": "none"}, "notes_on_the_results": {"notes": ["The DFT code puts the error of ε∞ from its k-points at 0.55, or 4.4% of its mean, which is within the 5% that we allow.", "Where the gap without exact exchange is narrow or closed, as it is here, HSE06's electronic permittivity can be far off. In our test on PbS, as HSE06 relaxed it, it was 24% too low.", "Spin–orbit coupling more than halves the gap in r²SCAN+rVV10, so these values, which leave it out, may be far off.", "The structure's stability wasn't tested in HSE06. In r²SCAN+rVV10 a vibration at Γ is imaginary, at 76i cm⁻¹."]}, "run_times": {"this_property": ["HSE06 single point (10 atoms, 32 k-points): 13 s on 16 vCPUs (Intel Xeon).", "HSE06 DFPT permittivity and Born charges with their ground state (10 atoms, 32 k-points, 1,536-point k-mesh for the field's response in a reduced basis, 9-point k-mesh for the exact exchange in that response): 31 min on 32 vCPUs (Intel Xeon).", "Together these used 16 vCPU-hours."]}}